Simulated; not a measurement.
{"formula": "Ba2PtSn", "space_group": "P2_1/m", "property": "optical response and colour of a metal", "method": {"name": "r²SCAN", "program": "dft", "known_error": "In our tests on 21 metals, its reflectance near 633 nm missed the measured one by 4 percentage points in the median, but by 19 to 28 in copper, TiN and AuAl₂, and in an earlier test by 38 in VN."}, "notes": ["The spectrum is that of independent particles, without local fields or spin–orbit coupling. The free electrons' damping isn't calculated, but taken as 0.1 eV. The transitions between bands are smeared by 0.1 eV, and their lifetimes, which would smooth peaks and dips, are left out.", "A reflectance is a flat surface's at normal incidence, and the colour is that of its mirror reflection in daylight. They and ε are means over polarisations. The film is free-standing and has that mean ε, and the sunlight is AM1.5G. The sphere is far smaller than the wavelength, and a value for a range is a mean over photon energy."], "caution": "The crystal's structure or ground state is in some doubt; see the notes after the results.", "values": {"unscreened_plasma_energy_of_free_electrons_eV": null, "polarisation_of_plasmon_and_onset": "none, as they are those of the mean ε", "lowest_plasmon_eV": null, "interband_onset_eV": null, "reflectance_percent": {"450 nm": 38, "550 nm": 39, "633 nm": 39, "650 nm": 41}, "permittivity_at_633_nm": {"ε1": 3.2, "ε2": 11}, "interband_ε2": {"0.5 eV": 27, "0.75 eV": 13, "1 eV": 12, "1.25 eV": 23, "1.5 eV": 16, "2 eV": 10, "3 eV": 10, "5 eV": 5.2}, "colour_CIELAB": {"L*": 69, "a*": -1, "b*": 1, "C*": 1}, "sunlight_absorbed_by_an_opaque_piece_percent": 57, "daylight_through_a_10_nm_film_percent": 39, "width_of_hyperbolic_range_eV": 0.0, "absorption_of_a_small_sphere_in_water_um2_per_um3": {"400 to 700 nm": 17, "700 to 1350 nm": 5.4}, "mean_interband_ε2_from_800_to_2500_nm": 18}, "structure": {"cell": {"a": 6.081, "b": 5.025, "c": 9.419, "beta": 99.88}, "sites": [["Ba", "2e", 0.2185, 0.25, 0.4514], ["Ba", "2e", 0.7275, 0.25, 0.9074], ["Pt", "2e", 0.1716, 0.25, 0.7779], ["Sn", "2e", 0.6842, 0.25, 0.264]], "relaxed_in": "r²SCAN", "starting_structure": "a calculated one from the Alexandria database"}, "ground_state": {"method": "r²SCAN", "program": "dft", "energy_above_hull_meV_per_atom": 54, "magnetic_order": "none"}, "notes_on_the_results": {"notes": ["In this method it is a semimetal, whose few free carriers depend on how the Fermi level is smeared. Their plasma energy comes out about 0.8 eV (1.3 along b, 0.5 nearly perpendicular to the bc plane and 0.4 at 6° from c), which is too rough to count as a value, and the plasmon gets none either.", "Up to 8 eV, the mean ε₂ of the transitions between bands has local peaks of 28 at 0.5 eV and 23 at 1.3 eV. It is already over 1 at 0.3 eV, the lowest energy that is looked at, so no onset is given.", "At 633 nm, by axis, ε is −1.3 + 14i along b, 4.5 + 8.2i at 44° from c and 6.5 + 9.5i at 34° from a. Depending on the polarisation, the reflectance runs from 33 to 50%, a contrast of 18 points by the unrounded values.", "The absorption of a small sphere of it in water has no strong, clear peak between 0.5 and 5 eV, but rises to 98 μm² per μm³ by 5 eV. The sphere's plasmon needs ε₁ near −3.5 and a small ε₂.", "From 4.10 eV to 4.69 eV, ε₁ is negative for one polarisation and positive for another, and that is the widest of several such stretches. But to count as hyperbolic it has to be larger in size than ε₂ in both, and no such range is 0.05 eV wide. Within that stretch it comes nearest at 4.48 eV, where ε is −3.2 + 7.6i along b and 2.2 + 8.0i at 17° from a.", "The remaining notes are on the crystal's structure and ground state.", "The ground state's bands, in r²SCAN, touch or overlap only slightly, and that functional can close a real gap."]}, "run_times": {"this_property": ["r²SCAN single point with independent-particle optics (8 atoms, 210 k-points, 105-point k-mesh for the optics, 159 bands, k·p interpolation between the k-points): 2.0 min on 4 vCPUs (AMD EPYC)."]}}